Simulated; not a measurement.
{"formula": "Ca2Rh4PdSb3", "space_group": "P-4m2", "property": "orbital make-up of the electronic states", "method": {"name": "r²SCAN, with Löwdin's projections of the states", "program": "our DFT code", "known_error": "In our tests on 61 crystals, our DFT code and VASP agreed within 0.05 eV on a centre and 1 point on a share nine times in ten, but another choice of orbitals often changes a share by 10 to 60% of itself, and typically moves a centre by 0.1 eV, or by 0.3 for an early metal's d and 0.7 for a metal's p."}, "notes": ["Our DFT code projects the states on free atoms' orbitals, made orthogonal by Löwdin's method, and our own script averages over energy, so counts and shares are approximate.", "A shell's centre is the mean energy of the middle 80% of its filled states, over all its element's atoms, and its marks are the means around their 10% and 90% points. Its count includes its share of the bonds, so a formally empty shell has one too.", "Energies are from the Fermi level, and states are counted down to −12 eV, or −17 for Sb 5s and Sb 5p. A shell may have gaps between its marks, so its centre is a mean and needn't be a level. Weight in a distant band can pull a mark far out, and the centre too.", "Densities of states are of both spins, and are converged to about 5%, except beside narrow peaks and in dips. Those at the Fermi level are averaged over about 0.1 eV, so beside a steep edge they take in its tail.", "The rest of the states lies in shells that aren't named, such as most elements' outer s, or in no orbital, as between the atoms. Most metals' empty p shells aren't projected on, so their neighbours' counts and shares take in part of that weight.", "The empty d shell of Ca is projected on for the shares, and not for the counts.", "The d shell of Ca is wide enough to take in part of the neighbours' states, so its weight at the Fermi level can be too high.", "These states are calculated without spin–orbit coupling, which would split Sb 5p."], "structure": {"cell": {"a": 4.263, "c": 11.142}, "sites": [["Ca", "2g", 0, 0.5, 0.2632], ["Rh", "1a", 0, 0, 0], ["Rh", "1b", 0.5, 0.5, 0], ["Rh", "2g", 0, 0.5, 0.6394], ["Pd", "1c", 0.5, 0.5, 0.5], ["Sb", "1d", 0, 0, 0.5], ["Sb", "2g", 0, 0.5, 0.8658]], "relaxed_in": "r²SCAN", "starting_structure": "a calculated one from the Alexandria database"}, "values": {"filled_shells": {"Rh 4d": {"electrons_per_atom": 8.6, "centre_eV": -2.56, "lower_mark_eV": -4.6, "upper_mark_eV": -1.0}, "Pd 4d": {"electrons_per_atom": 9.4, "centre_eV": -2.85, "lower_mark_eV": -4.5, "upper_mark_eV": -0.9}, "Sb 5s": {"electrons_per_atom": 1.6, "centre_eV": -10.33, "lower_mark_eV": -11.0, "upper_mark_eV": -5.7}, "Sb 5p": {"electrons_per_atom": 3.5, "centre_eV": -4.02, "lower_mark_eV": -5.5, "upper_mark_eV": -1.0}}, "states_at_the_fermi_level_per_eV_per_atom": 0.67, "mean_states_per_eV_per_atom_in_ranges_from_the_fermi_level": {"−1.5 to 0 eV": 0.82, "−0.3 to 0 eV": 0.7, "0 to 0.3 eV": 0.59, "0 to 1.5 eV": 0.52}, "shares_at_the_fermi_level_percent": {"Rh 4d": 46, "Sb 5p": 22, "Pd 4d": 12, "Ca 3d": 10, "Sb 5s": 2, "the rest": 8}, "states_at_the_fermi_level_per_eV_per_atom_of_its_element": {"Ca 3d": 0.33, "Rh 4d": 0.77, "Pd 4d": 0.82, "Sb 5s": 0.046, "Sb 5p": 0.48}}, "ground_state": {"method": "r²SCAN", "program": "our DFT code", "energy_above_hull_meV_per_atom": 54, "magnetic_order": "none"}, "notes_on_the_results": {"notes": ["Within 1.5 eV of the Fermi level the density of states, per eV and atom and averaged over about 0.1 eV, is highest (1.35) at −1.35 eV. It stays above half of that from −2.33 to −0.68 eV, which reaches beyond those 1.5 eV. Within 1.5 eV of the Fermi level it is lowest (0.37) at −0.40 eV."]}, "run_times": {"this_property": ["Our DFT code, r²SCAN single point with density of states, 2 runs (10 atoms, 256 k-points, 1,536-point k-mesh for the density of states): 38 to 41 s each on 16 vCPUs (AMD EPYC).", "Of these, the runs added for the analysis of the shells (methods run: r²SCAN) used 11 vCPU-minutes.", "Of these, the runs added for the analysis of the Fermi level (methods run: r²SCAN) used 10 vCPU-minutes.", "A calculation may also rest on runs that weren't added for it."]}}